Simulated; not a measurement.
{"formula": "Ca5AgCl12", "space_group": "C2/m", "property": "orbital make-up of the electronic states", "method": {"name": "r²SCAN+rVV10, with Löwdin's projections of the states", "program": "our DFT code", "known_error": "In our tests on 61 crystals, our DFT code and VASP agreed within 0.05 eV on a centre and 1 point on a share nine times in ten, but another choice of orbitals often changes a share by 10 to 60% of itself, and typically moves a centre by 0.1 eV, or by 0.3 for an early metal's d and 0.7 for a metal's p."}, "notes": ["Our DFT code projects the states on free atoms' orbitals, made orthogonal by Löwdin's method, and our own script averages over energy, so counts and shares are approximate.", "A shell's centre is the mean energy of the middle 80% of its filled states, over all its element's atoms, and its marks are the means around their 10% and 90% points. Its count includes its share of the bonds, so a formally empty shell has one too.", "Energies are from the valence-band top, and states are counted down to −12 eV, or −17 for Cl 3p. A shell may have gaps between its marks, so its centre is a mean and needn't be a level. Weight in a distant band can pull a mark far out, and the centre too.", "The shares of the highest filled and the lowest empty state are means over any states that are degenerate with them. Those within 0.3 eV can differ, since a flatter band nearby can outweigh that state.", "The rest of the states lies in shells that aren't named, such as most elements' outer s, or in no orbital, as between the atoms. Most metals' empty p shells aren't projected on, so their neighbours' counts and shares take in part of that weight.", "The empty d shell of Ca is projected on for the shares, and not for the counts.", "The d shell of Ca is wide enough to take in part of the neighbours' states, so its weight in the filled states can be too high.", "The remaining notes are on the crystal's structure and ground state.", "Without a U, the gap in r²SCAN+rVV10 of a compound with moments on an open d shell can be several times too narrow.", "r²SCAN+rVV10 can choose the wrong magnetic order, or give one to a crystal that really has none."], "caution": "The crystal's structure or ground state is in some doubt; see the notes after the results.", "values": {"filled_shells": {"Ag 4d": {"electrons_per_atom": 9.5, "centre_eV": -2.93, "lower_mark_eV": -4.2, "upper_mark_eV": -0.9}, "Cl 3p": {"electrons_per_atom": 5.7, "centre_eV": -1.86, "lower_mark_eV": -3.0, "upper_mark_eV": -0.9}}, "shares_within_0.3_eV_of_the_valence_band_top_percent": {"Cl 3p": 73, "Ag 4d": 24, "Ca 3d": 1, "the rest": 1}, "shares_within_0.3_eV_of_the_conduction_band_bottom_percent": {"Cl 3p": 60, "Ag 4d": 37, "Ca 3d": 1, "the rest": 2}, "shares_of_the_highest_filled_state_percent": {"Cl 3p": 73, "Ag 4d": 25, "Ca 3d": 1, "the rest": 1}, "shares_of_the_lowest_empty_state_percent": {"Cl 3p": 59, "Ag 4d": 37, "Ca 3d": 1, "the rest": 2}, "other_spins_edge_below_the_valence_band_top_eV": 0.12, "other_spins_edge_above_the_conduction_band_bottom_eV": 4.56, "top_and_bottom_have_opposite_spins": false}, "structure": {"cell": {"a": 7.076, "b": 11.958, "c": 11.75, "beta": 103.52}, "sites": [["Ag", "2a", 0, 0, 0], ["Ca", "2d", 0, 0.5, 0.5], ["Ca", "4g", 0, 0.3376, 0], ["Ca", "4h", 0, 0.166, 0.5], ["Cl", "4i", 0.1227, 0, 0.3767], ["Cl", "4i", 0.2992, 0, 0.8683], ["Cl", "8j", 0.1985, 0.1541, 0.1165], ["Cl", "8j", 0.1195, 0.3321, 0.3751]], "relaxed_in": "r²SCAN+rVV10", "starting_structure": "a calculated one from the Alexandria database"}, "ground_state": {"method": "r²SCAN+rVV10", "program": "our DFT code", "energy_above_hull_meV_per_atom": 47, "magnetic_order": "ferromagnetic", "kind_of_order_is_decided_in_this_method": false}, "notes_on_the_results": {"notes": ["The remaining notes are on the crystal's structure and ground state.", "The magnetic order is undecided, since the lowest states are too close to rank with confidence."]}, "run_times": {"this_property": ["Our DFT code, r²SCAN+rVV10 single point with density of states, 2 runs (18 atoms, 75 k-points, 500-point k-mesh for the density of states, spin-polarised): 92 s to 2.8 min each on 16 vCPUs (Intel Xeon).", "Of these, the runs added for the analysis of the shells (methods run: r²SCAN+rVV10) used 25 vCPU-minutes.", "Of these, the runs added for the analysis of the band edges (methods run: r²SCAN+rVV10) used 45 vCPU-minutes.", "A calculation may also rest on runs that weren't added for it."]}}